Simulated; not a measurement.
{"material": "monolayer InSe on HfSiS", "family": "contacts to monolayer semiconductors", "design": {"channel": "InSe", "contact": "HfSiS", "face": null}, "system": "monolayer InSe on HfSiS", "channel": "InSe", "contact": "HfSiS", "contact_structure": "ZrSiS type", "contact_face": "(001)", "method": "One unstrained sheet on a slab of the contact, relaxed in r²SCAN+rVV10 by our DFT code, with 0.1 eV of Gaussian smearing, from a structure that the learned potential PET-MAD had chosen and relaxed. The free sheet's HSE06 band edges, with spin–orbit shifts from r²SCAN in VASP, are placed by the electrostatic potential at the sheet's innermost atoms. The values are the cells' weighted mean.", "check_against_measurements": {"summary": "Against published spectra of 18 monolayers on clean conductors (such as those of Bruix et al.), hole barriers were 0.20 eV off (root mean square, and 0.64 at worst), and the change from one channel to another 0.13 eV off, while three monolayer transistors' electron barriers (Xing et al. and Liu et al.) were 0.16 to 0.63 eV under the calculated ones. The change from one contact to another is much less sure: in those spectra it was 0.23 eV off, no better than predicting no change (0.20), and in devices, mostly of thicker flakes that were calculated as one sheet, it was 0.34 eV off against 0.42, a gain that rests on one laboratory's series, with only 5 of 14 large calculated changes measured at half their size or more. One more measured contact gave no result, as its relaxation didn't settle. A later comparison, with one spectrum each of MoSSe, WSSe, PtTe₂, phosphorene, arsenene and PbI₂ (such as that of Sakano et al.), was worse: their hole barriers were 0.38 eV off (0.73 for phosphorene), and a change of channel 0.41 eV, against 0.73 for predicting none. Beyond those, only the dichalcogenides of Mo and W, PtSe₂, InSe and GaSe were compared. The other properties, the metallic compounds and most of the other contacts weren't.", "properties": {"electron barrier": {"bar": "missed, with an error of 0.23 eV in a change of contact in spectra, against 0.20 for predicting no change, though it met the bar in devices and, over all the spectra, for a change of channel", "least_change_taken_as_resolved": "0.45 eV"}, "hole barrier": {"bar": "missed, with an error of 0.23 eV in a change of contact in spectra, against 0.20 for predicting no change, though it met the bar in devices and, over all the spectra, for a change of channel", "least_change_taken_as_resolved": "0.45 eV"}}, "failed": {"a barrier's change between two contacts, against spectra": "an error in a change of 0.23 eV, against a bar of 0.40 and 0.20 for predicting no change, though it beat that against devices"}}, "limits": "This is an ideal, clean and static contact to an undoped sheet, unlike a metal that is evaporated straight onto one. The free sheet's edges are moved rigidly, which leaves out the contact's screening of the gap and the mixing of their states. Barriers read from transistors can be far lower. Only pure Fe, Co and Ni have spin, and no charge density wave is looked for, though a contact's free top layer can relax into one. The sheet can shift one thin slab's work function by up to about 0.3 eV.", "definitions": "The electron barrier is the sheet's conduction edge less the Fermi level, and the hole barrier the Fermi level less its valence edge. The spacing is between the two facing planes of atoms. The work of separation parts the two without letting either relax.", "free_sheet": {"structure": "GaSe type", "lattice_A": [4.007, 4.007], "ionisation_energy_eV": 6.473, "electron_affinity_eV": 4.061}, "values": {"electron_barrier_eV": 0.647, "hole_barrier_eV": 1.765, "work_function_of_slab_underside_eV": 4.75, "vacuum_level_change_on_adding_sheet_eV": -0.028, "rigid_work_of_separation_J_per_m2": 0.288, "spacing_between_outer_planes_A": 3.124}, "cells": [{"contact_thickness": "2 layers", "contact_strains": [0.0337, -0.0347], "area_A2": 111.25, "weight": 1, "values": {"electron_barrier_eV": 0.647, "hole_barrier_eV": 1.765, "work_function_of_slab_underside_eV": 4.75, "vacuum_level_change_on_adding_sheet_eV": -0.028, "rigid_work_of_separation_J_per_m2": 0.288, "spacing_between_outer_planes_A": 3.124}, "largest_force_eV_per_A": 0.019, "structure_from_learned_potential": {"cell_A": [[-8.014, 0.0, 0.0], [4.007, -13.881, 0.0], [0.0, 0.0, 36.755]], "symbols": ["In", "In", "Se", "Se", "In", "In", "Se", "Se", "In", "In", "Se", "Se", "In", "In", "Se", "Se", "In", "In", "Se", "Se", "In", "In", "Se", "Se", "In", "In", "Se", "Se", "In", "In", "Se", "Se", "S", "S", "S", "S", "S", "S", "S", "S", "S", "Hf", "Hf", "Hf", "Hf", "Hf", "Hf", "Hf", "Hf", "Hf", "Si", "Si", "Si", "Si", "Si", "Si", "Si", "Si", "Si", "Si", "Si", "Si", "Si", "Si", "Si", "Si", "Si", "Si", "Hf", "Hf", "Hf", "Hf", "Hf", "Hf", "Hf", "Hf", "Hf", "S", "S", "S", "S", "S", "S", "S", "S", "S", "S", "S", "S", "S", "S", "S", "S", "S", "S", "Hf", "Hf", "Hf", "Hf", "Hf", "Hf", "Hf", "Hf", "Hf", "Si", "Si", "Si", "Si", "Si", "Si", "Si", "Si", "Si", "Si", "Si", "Si", "Si", "Si", "Si", "Si", "Si", "Si", "Hf", "Hf", "Hf", "Hf", "Hf", "Hf", "Hf", "Hf", "Hf", "S", "S", "S", "S", "S", "S", "S", "S", "S"], "positions_A": [[-2.101, -23.102, 28.456], [-2.08, -23.102, 25.66], [-2.095, -20.777, 29.721], [-2.067, -20.771, 24.41], [-4.111, -19.625, 28.451], [-4.094, -19.617, 25.651], [-4.104, -17.305, 29.726], [-4.077, -17.282, 24.396], [-6.114, -16.146, 28.448], [-6.097, -16.133, 25.646], [-6.108, -13.836, 29.738], [-6.085, -13.806, 24.37], [1.92, -23.085, 28.452], [1.946, -23.074, 25.648], [1.915, -20.782, 29.755], [1.938, -20.775, 24.334], [-0.076, -19.622, 28.456], [-0.046, -19.618, 25.655], [-0.084, -17.315, 29.754], [-0.059, -17.32, 24.35], [-2.081, -16.16, 28.461], [-2.051, -16.163, 25.664], [-2.086, -13.843, 29.742], [-2.059, -13.856, 24.381], [-4.094, -12.693, 28.461], [-4.068, -12.696, 25.665], [-4.093, -10.37, 29.73], [-4.065, -10.378, 24.402], [-0.094, -12.672, 28.45], [-0.074, -12.656, 25.646], [-0.094, -10.368, 29.75], [-0.072, -10.346, 24.342], [-6.238, -3.085, 21.236], [-3.121, -1.544, 21.232], [-0.006, 0.0, 21.236], [-4.455, -6.17, 21.235], [-1.342, -4.628, 21.234], [-2.673, -9.256, 21.234], [0.438, -7.712, 21.235], [-0.892, -12.342, 21.233], [2.219, -10.796, 21.236], [-3.786, -3.859, 20.254], [-0.669, -2.316, 20.249], [-5.567, -0.774, 20.251], [-2.005, -6.943, 20.256], [1.111, -5.4, 20.248], [-0.223, -10.028, 20.255], [-5.122, -8.485, 20.248], [1.557, -13.112, 20.252], [-3.341, -11.57, 20.25], [-4.677, -2.316, 18.133], [-1.561, -0.773, 18.133], [-2.451, -13.112, 18.133], [-2.896, -5.4, 18.133], [0.22, -3.858, 18.133], [-1.116, -8.485, 18.133], [2.001, -6.942, 18.133], [0.665, -11.57, 18.133], [-4.232, -10.027, 18.133], [-5.344, -4.628, 18.123], [-2.228, -3.086, 18.123], [-7.125, -1.544, 18.123], [-3.563, -7.713, 18.124], [-0.448, -6.171, 18.123], [-1.782, -10.798, 18.124], [1.333, -9.256, 18.123], [-0.001, -13.883, 18.123], [3.115, -12.34, 18.123], [-6.233, -3.085, 15.996], [-3.117, -1.542, 15.996], [0.0, 0.0, 15.996], [-4.452, -6.169, 15.996], [-1.336, -4.627, 15.996], [-2.671, -9.254, 15.996], [0.445, -7.712, 15.996], [-0.89, -12.339, 15.996], [2.226, -10.796, 15.996], [-3.784, -3.856, 15.09], [-0.668, -2.314, 15.09], [-5.566, -0.771, 15.09], [-2.004, -6.941, 15.09], [1.113, -5.398, 15.09], [-0.223, -10.025, 15.09], [-5.12, -8.483, 15.09], [1.558, -13.11, 15.09], [-3.339, -11.568, 15.09], [-6.233, -3.085, 13.152], [-3.117, -1.542, 13.152], [0.0, 0.0, 13.152], [-4.452, -6.169, 13.152], [-1.336, -4.627, 13.152], [-2.671, -9.254, 13.152], [0.445, -7.712, 13.152], [-0.89, -12.339, 13.152], [2.226, -10.796, 13.152], [-3.784, -3.856, 12.248], [-0.668, -2.314, 12.248], [-5.566, -0.771, 12.248], [-2.004, -6.941, 12.248], [1.113, -5.398, 12.248], [-0.223, -10.025, 12.248], [-5.12, -8.483, 12.248], [1.558, -13.11, 12.248], [-3.339, -11.568, 12.248], [-4.675, -2.314, 10.113], [-1.558, -0.771, 10.113], [-2.449, -13.11, 10.113], [-2.894, -5.398, 10.113], [0.223, -3.856, 10.113], [-1.113, -8.483, 10.113], [2.004, -6.941, 10.113], [0.668, -11.568, 10.113], [-4.23, -10.025, 10.113], [-5.343, -4.627, 10.113], [-2.226, -3.085, 10.113], [-7.124, -1.542, 10.113], [-3.562, -7.712, 10.113], [-0.445, -6.169, 10.113], [-1.781, -10.796, 10.113], [1.336, -9.254, 10.113], [0.0, -13.881, 10.113], [3.117, -12.339, 10.113], [-6.233, -3.085, 7.99], [-3.117, -1.542, 7.99], [0.0, 0.0, 7.99], [-4.452, -6.169, 7.99], [-1.336, -4.627, 7.99], [-2.671, -9.254, 7.99], [0.445, -7.712, 7.99], [-0.89, -12.339, 7.99], [2.226, -10.796, 7.99], [-3.784, -3.856, 7.0], [-0.668, -2.314, 7.0], [-5.566, -0.771, 7.0], [-2.004, -6.941, 7.0], [1.113, -5.398, 7.0], [-0.223, -10.025, 7.0], [-5.12, -8.483, 7.0], [1.558, -13.11, 7.0], [-3.339, -11.568, 7.0]]}, "structure_after_dft": {"cell_A": [[-8.014, 0.0, 0.0], [4.007, -13.881, 0.0], [0.0, 0.0, 36.755]], "symbols": ["In", "In", "Se", "Se", "In", "In", "Se", "Se", "In", "In", "Se", "Se", "In", "In", "Se", "Se", "In", "In", "Se", "Se", "In", "In", "Se", "Se", "In", "In", "Se", "Se", "In", "In", "Se", "Se", "S", "S", "S", "S", "S", "S", "S", "S", "S", "Hf", "Hf", "Hf", "Hf", "Hf", "Hf", "Hf", "Hf", "Hf", "Si", "Si", "Si", "Si", "Si", "Si", "Si", "Si", "Si", "Si", "Si", "Si", "Si", "Si", "Si", "Si", "Si", "Si", "Hf", "Hf", "Hf", "Hf", "Hf", "Hf", "Hf", "Hf", "Hf", "S", "S", "S", "S", "S", "S", "S", "S", "S", "S", "S", "S", "S", "S", "S", "S", "S", "S", "Hf", "Hf", "Hf", "Hf", "Hf", "Hf", "Hf", "Hf", "Hf", "Si", "Si", "Si", "Si", "Si", "Si", "Si", "Si", "Si", "Si", "Si", "Si", "Si", "Si", "Si", "Si", "Si", "Si", "Hf", "Hf", "Hf", "Hf", "Hf", "Hf", "Hf", "Hf", "Hf", "S", "S", "S", "S", "S", "S", "S", "S", "S"], "positions_A": [[-2.085, -23.098, 28.436], [-2.091, -23.101, 25.656], [-2.077, -20.77, 29.687], [-2.073, -20.767, 24.418], [-4.097, -19.616, 28.432], [-4.106, -19.614, 25.648], [-4.087, -17.296, 29.696], [-4.083, -17.28, 24.4], [-6.098, -16.136, 28.429], [-6.106, -16.129, 25.641], [-6.093, -13.826, 29.711], [-6.09, -13.806, 24.367], [1.941, -23.077, 28.429], [1.944, -23.072, 25.642], [1.933, -20.778, 29.731], [1.931, -20.776, 24.332], [-0.054, -19.617, 28.434], [-0.049, -19.617, 25.65], [-0.064, -17.312, 29.726], [-0.065, -17.321, 24.351], [-2.06, -16.157, 28.441], [-2.056, -16.162, 25.659], [-2.065, -13.84, 29.712], [-2.065, -13.855, 24.382], [-4.075, -12.692, 28.44], [-4.076, -12.698, 25.661], [-4.072, -10.365, 29.694], [-4.07, -10.375, 24.411], [-0.076, -12.662, 28.427], [-0.079, -12.655, 25.638], [-0.079, -10.362, 29.724], [-0.077, -10.346, 24.339], [-6.235, -3.084, 21.252], [-3.119, -1.544, 21.25], [-0.004, 0.002, 21.252], [-4.452, -6.17, 21.252], [-1.34, -4.627, 21.25], [-2.671, -9.255, 21.251], [0.439, -7.711, 21.251], [-0.89, -12.34, 21.25], [2.22, -10.795, 21.251], [-3.785, -3.858, 20.258], [-0.671, -2.312, 20.254], [-5.565, -0.773, 20.256], [-2.005, -6.941, 20.259], [1.111, -5.397, 20.252], [-0.225, -10.024, 20.258], [-5.121, -8.483, 20.252], [1.555, -13.108, 20.256], [-3.339, -11.569, 20.253], [-4.676, -2.314, 18.135], [-1.559, -0.771, 18.134], [-2.449, -13.11, 18.134], [-2.895, -5.398, 18.135], [0.222, -3.856, 18.134], [-1.114, -8.483, 18.135], [2.003, -6.94, 18.134], [0.667, -11.567, 18.135], [-4.23, -10.025, 18.134], [-5.343, -4.627, 18.127], [-2.227, -3.085, 18.126], [-7.124, -1.542, 18.127], [-3.561, -7.712, 18.126], [-0.447, -6.17, 18.127], [-1.781, -10.796, 18.126], [1.334, -9.254, 18.127], [-0.0, -13.881, 18.126], [3.115, -12.339, 18.127], [-6.233, -3.085, 15.98], [-3.117, -1.542, 15.98], [0.0, 0.0, 15.98], [-4.452, -6.169, 15.98], [-1.336, -4.627, 15.98], [-2.671, -9.254, 15.98], [0.445, -7.712, 15.98], [-0.89, -12.339, 15.98], [2.226, -10.796, 15.98], [-3.784, -3.856, 15.087], [-0.668, -2.314, 15.087], [-5.566, -0.771, 15.087], [-2.004, -6.941, 15.087], [1.113, -5.398, 15.087], [-0.223, -10.025, 15.087], [-5.12, -8.483, 15.087], [1.558, -13.11, 15.087], [-3.339, -11.568, 15.087], [-6.233, -3.085, 13.169], [-3.117, -1.542, 13.169], [0.0, 0.0, 13.169], [-4.452, -6.169, 13.169], [-1.336, -4.627, 13.169], [-2.671, -9.254, 13.169], [0.445, -7.712, 13.169], [-0.89, -12.339, 13.169], [2.226, -10.796, 13.169], [-3.784, -3.856, 12.277], [-0.668, -2.314, 12.277], [-5.566, -0.771, 12.277], [-2.004, -6.941, 12.277], [1.113, -5.398, 12.277], [-0.223, -10.025, 12.277], [-5.12, -8.483, 12.277], [1.558, -13.11, 12.277], [-3.339, -11.568, 12.277], [-4.675, -2.314, 10.127], [-1.558, -0.771, 10.127], [-2.449, -13.11, 10.127], [-2.894, -5.398, 10.127], [0.223, -3.856, 10.127], [-1.113, -8.483, 10.127], [2.004, -6.941, 10.127], [0.668, -11.568, 10.127], [-4.23, -10.025, 10.127], [-5.343, -4.627, 10.127], [-2.226, -3.085, 10.127], [-7.124, -1.542, 10.127], [-3.562, -7.712, 10.127], [-0.445, -6.169, 10.127], [-1.781, -10.796, 10.127], [1.336, -9.254, 10.127], [0.0, -13.881, 10.127], [3.117, -12.339, 10.127], [-6.233, -3.085, 8.002], [-3.117, -1.542, 8.002], [0.0, 0.0, 8.002], [-4.452, -6.169, 8.002], [-1.336, -4.627, 8.002], [-2.671, -9.254, 8.002], [0.445, -7.712, 8.002], [-0.89, -12.339, 8.002], [2.226, -10.796, 8.002], [-3.784, -3.856, 6.996], [-0.668, -2.314, 6.996], [-5.566, -0.771, 6.996], [-2.004, -6.941, 6.996], [1.113, -5.398, 6.996], [-0.223, -10.025, 6.996], [-5.12, -8.483, 6.996], [1.558, -13.11, 6.996], [-3.339, -11.568, 6.996]]}}], "run_times": ["starting structure from the learned potential PET-MAD (140 atoms): 79 s on 16 vCPUs (AMD EPYC).", "r²SCAN+rVV10 relaxation in our DFT code (140 atoms): 1,010 s on 60 vCPUs (Intel Xeon).", "r²SCAN+rVV10 single point in our DFT code (140 atoms): 557 s on 60 vCPUs (Intel Xeon).", "r²SCAN+rVV10 single points on the whole and its two parts in our DFT code (140 atoms): 466 s on 60 vCPUs (Intel Xeon)."]}